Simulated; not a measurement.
{"material": "amorphous Al₅₁Hf₄₉ oxide", "nominal_atomic_percent": {"Al": 18.58, "Hf": 17.85, "O": 63.57}, "how_its_cells_were_made": "The learned potential PET-MAD-S 1.6 cooled 6 melts of about 97 atoms (starting temperature 3900 to 4400 K) at 86 to 97 K/ps, with its pressure corrected to DFT's, to 45% of their starting temperature, and then to 300 K in a few ps. VASP, in r²SCAN+rVV10 without spin, then relaxed each glass's atoms and volume at 0 K. Springs kept the hot anions from pairing. So fast a quench leaves more disorder than a real glass has, and the composition may really crystallise or unmix.", "cell": "Number 6 of 6. One cell's values scatter about the glass's.", "atoms_in_the_cell": {"Al": 18, "Hf": 17, "O": 61}, "structure": {"method": "A learned potential's quench, last relaxed in r²SCAN+rVV10 by our DFT code.", "cubic_cell_side_angstrom": 10.383, "positions_angstrom": {"Al": [[8.12, 7.36, 5.62], [7.98, 4.16, 4.56], [8.86, 1.94, 5.52], [3.91, 2.93, 3.46], [10.37, 8.86, 10.15], [9.67, 2.62, 9.39], [5.9, 9.05, 9.96], [1.23, 0.33, 7.94], [8.09, 0.21, 0.34], [6.61, 3.82, 0.31], [0.54, 0.28, 5.25], [3.89, 5.07, 0.81], [4.57, 10.19, 7.58], [6.92, 6.27, 1.21], [9.7, 4.83, 7.17], [4.49, 7.92, 2.06], [5.81, 9.28, 5.31], [5.33, 5.4, 8.57]], "Hf": [[9.65, 2.43, 2.55], [2.5, 8.66, 4.89], [5.89, 2.3, 6.23], [2.55, 5.69, 3.46], [5.19, 5.81, 5.59], [7.87, 8.66, 2.54], [9.9, 6.26, 3.48], [4.68, 2.03, 9.59], [1.19, 3.2, 5.52], [8.18, 0.08, 7.64], [7.95, 7.33, 8.51], [1.8, 2.83, 0.4], [6.25, 1.19, 2.72], [9.91, 5.44, 0.36], [2.43, 5.29, 8.4], [2.55, 0.08, 1.99], [3.11, 8.35, 9.37]], "O": [[10.2, 9.84, 8.64], [3.47, 3.75, 9.85], [6.27, 7.57, 5.28], [8.94, 8.17, 4.17], [4.05, 6.14, 9.64], [9.34, 4.2, 8.74], [8.57, 6.83, 1.9], [9.3, 3.7, 5.83], [6.17, 7.45, 2.38], [6.5, 6.21, 7.61], [8.24, 1.27, 1.85], [8.44, 1.39, 9.45], [7.66, 9.32, 9.3], [1.23, 7.26, 4.0], [3.01, 3.91, 2.03], [7.82, 2.33, 4.12], [1.65, 9.08, 0.4], [5.62, 4.98, 1.22], [5.36, 2.13, 4.33], [4.17, 5.06, 7.21], [10.36, 1.88, 4.39], [3.52, 6.82, 4.97], [4.44, 1.84, 7.51], [4.32, 4.67, 4.07], [7.76, 2.02, 6.95], [6.64, 9.91, 1.19], [1.11, 4.58, 7.04], [7.92, 4.93, 0.43], [3.59, 8.98, 3.09], [9.21, 0.24, 5.86], [6.23, 0.12, 6.58], [4.9, 8.55, 8.41], [4.13, 1.27, 2.54], [2.79, 2.62, 4.73], [4.37, 8.82, 0.57], [1.95, 7.14, 8.34], [4.14, 9.49, 5.86], [3.11, 1.28, 0.24], [1.49, 10.14, 3.8], [1.15, 1.63, 1.95], [5.94, 3.79, 9.07], [2.86, 10.11, 8.35], [8.19, 5.88, 4.63], [0.9, 1.9, 9.17], [6.6, 9.88, 3.81], [6.64, 7.27, 10.15], [9.25, 9.4, 1.07], [0.93, 4.72, 4.21], [0.95, 1.51, 6.63], [9.7, 7.21, 9.72], [6.0, 2.3, 0.88], [6.48, 4.17, 5.62], [9.1, 6.43, 6.97], [3.47, 6.5, 1.83], [8.99, 4.26, 3.01], [1.31, 9.44, 6.29], [10.03, 3.24, 0.68], [7.96, 8.57, 6.94], [1.31, 4.82, 9.97], [0.68, 5.83, 1.89], [5.55, 0.33, 9.21]]}}, "density": {"method": "The volume that VASP's r²SCAN+rVV10 gave after the learned potential's quench.", "known_error": "It was 4% from the measured density (root mean square) in 45 oxide glasses and dense films.", "g_per_cm3": 6.67}, "thermal_conductivity": {"method": "Calculated by the harmonic theory of Allen and Feldman, in r²SCAN+rVV10 without spin, by our plane-wave PAW DFT code. That relaxed the cell's atoms again at its volume, to 0.003 eV/Å, and found its force constants by perturbation theory, at 500 eV and Γ. They were interpolated to 4×4×4 wavevectors, with the long-ranged forces of the Born charges. A mode's diffusivity sums its couplings to the others by the heat flux, and we gave that sum's delta function a Gaussian's standard deviation of 1.4 meV, which is four spacings of the lower half of the modes. The modes have Bose–Einstein statistics, and the structure is frozen at every temperature. Anharmonicity, the long free paths of sound waves, any electrons' heat and a film's interfaces are left out.", "known_error": "It usually reads low, and it failed its check on films. For about 55 bulk oxide glasses at room temperature, it gave a median 0.8 of the measured value, and 0.65 to 1.1 for eight in ten. About a quarter of those were measured as diffusivities, which we multiplied by our own heat capacities. For 19 oxide and nitride films the median was 0.8 too, but that range was 0.5 to 1.6, and it predicted the changes between one laboratory's films no better than assuming none. In–Zn and In–Ga–Zn oxides read 0.45 to 0.75, and no oxide of Hf or Zr could be checked. Other temperatures are nearly unchecked, and the cold values can be much lower still, as Si₃N₄'s was at 100 K.", "at_300_k_w_per_m_k": 0.805, "along_x_y_and_z_at_300_k_w_per_m_k": [0.793, 0.841, 0.781], "by_temperature_w_per_m_k": {"100 K": 0.339, "150 K": 0.495, "200 K": 0.626, "250 K": 0.728, "300 K": 0.805, "400 K": 0.906, "500 K": 0.964, "600 K": 0.999}}, "dielectric_response": {"method": "Perturbation theory in r²SCAN+rVV10 by our DFT code, on a shifted 2×2×2 mesh, with the ions' part from the harmonic modes at Γ. One soft mode can dominate that part in a cell.", "known_error": "These weren't themselves checked against measurements. In 356 oxide cells both constants were a median 2% above those of a method in VASP, whose static constant erred by about 25% against measured oxides. That one was 1.6 to 1.8 times too high for five of nine films with much La or Zr, and only 0.4 to 0.6 of the four highest measured constants, those of Nb₂O₅, SrTa₂O₆, LaLuO₃ and a bismuth borate.", "electronic_dielectric_constant": 3.61, "static_dielectric_constant": 13.4, "mean_born_charges_e": {"Al": 2.91, "Hf": 4.72, "O": -2.17}}, "run_times": ["r²SCAN+rVV10 relaxation, perturbation theory with a field and Allen–Feldman sums in our DFT code (96 atoms): 516 s on 16 vCPUs (AMD EPYC)."]}